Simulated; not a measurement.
{"formula": "Ca3CuAl4", "space_group": "Pmmn", "property": "relaxed structure and formation energy", "method": {"name": "r²SCAN", "program": "dft", "known_error": "On alloys and other crystals with few anions or none in our tests, it missed measured formation enthalpies by 0.05 eV per atom and volumes by 1.5% on average. Its competing phases and elements may have used any of our builds. Put on one zero, their energies agreed within 0.13 meV per atom in nine of ten, but about one magnetic run in fifty ended in another state."}, "notes": ["A learned potential took the relaxation's first steps, and DFT finished it. No distortion of lower symmetry was looked for, except any that an order of spins or orbitals brings, so the crystal may be unstable against one.", "The hull is built from a list of measured and predicted phases of these elements, in the same method. Most of those were relaxed by a learned potential and then loosely by DFT, which in a few left the potential's cell as it was.", "In our tests the cohesive energies of 22 transition metals missed by 0.4 eV per atom on average, and a compound carries its elements' errors in proportion.", "The states at the Fermi level are averaged over about 0.1 eV.", "A label such as Ca1 counts that element's sites, in the structure's order.", "The formation energy is relative to fcc Ca, fcc Cu and fcc Al.", "Our list of phases has no other structure of this formula, so none was compared."], "values": {"formation_energy_eV_per_atom": -0.276, "energy_above_hull_meV_per_atom": 50, "cohesive_energy_eV_per_atom": 3.34, "band_gap_eV": 0.0, "states_at_fermi_level_per_eV_per_atom": 0.46, "unenhanced_sommerfeld_coefficient_mJ_per_K2_per_mol_of_atoms": 1.09, "density_g_per_cm3": 2.5, "volume_Å3_per_atom": 24.23, "magnetic_order": "none", "dimensions_of_bonding": 3, "is_polar": false, "nearest_neighbours_Å": {"Cu–Al": 2.52, "Ca–Cu": 2.87}, "neighbours": {"Ca1": "2 Cu at 2.93 Å (146° apart), 8 Al (2 at 3.26 and 6 at 3.36 Å) and 2 Ca at 3.64 Å", "Ca2": "1 Cu at 2.87 Å, 8 Al at 3.23 to 3.46 Å and 3 Ca (2 at 3.62 and 1 at 3.64 Å)", "Cu": "4 Al at 2.52 Å and 4 Ca (2 at 2.87 and 2 at 2.93 Å)", "Al1": "1 Cu at 2.52 Å, 3 Al (2 at 2.68 and 1 at 2.76 Å) and 6 Ca at 3.23 to 3.38 Å", "Al2": "1 Cu at 2.52 Å, 4 Al (2 at 2.68, 1 at 2.77 and 1 at 2.83 Å) and 6 Ca at 3.26 to 3.46 Å"}, "lowest_mixture_of_other_formulas": [{"formula": "CaCuAl2", "space_group": "Cmcm", "share_of_atoms": 0.5, "formation_energy_eV_per_atom": -0.362, "structure_is_by_analogy": true}, {"formula": "Ca4Al5", "space_group": "P6_3/mmc", "share_of_atoms": 0.402, "formation_energy_eV_per_atom": -0.315, "structure_is_by_analogy": true}, {"formula": "Ca8Al3", "space_group": "P-1", "share_of_atoms": 0.098, "formation_energy_eV_per_atom": -0.185, "structure_is_from": "the Materials Project"}], "energy_above_that_mixture_meV_per_atom": 50}, "structure": {"origin_choice": 2, "cell": {"a": 5.597, "b": 11.511, "c": 6.018}, "sites": [["Ca", "2a", 0.25, 0.25, 0.0304], ["Ca", "4e", 0.25, 0.5112, 0.6895], ["Cu", "2b", 0.25, 0.75, 0.8256], ["Al", "4e", 0.25, 0.63, 0.1766], ["Al", "4f", 0.0029, 0.25, 0.5218]], "relaxed_in": "r²SCAN", "before_relaxation": {"source": "a calculated one from the Alexandria database", "space_group": "Pmmn", "origin_choice": 2, "cell": {"a": 5.621, "b": 11.418, "c": 6.073}, "sites": [["Ca", "2a", 0.25, 0.25, 0.0373], ["Ca", "4e", 0.25, 0.51, 0.6864], ["Cu", "2b", 0.25, 0.75, 0.8229], ["Al", "4e", 0.25, 0.6274, 0.1734], ["Al", "4f", 0.0029, 0.25, 0.5253]]}}, "notes_on_the_results": {"notes": ["No moments survive from a start with parallel spins."]}, "run_times": {"relaxation_and_ground_state": ["The learned potential PET-MAD, first guess at the structure, which DFT may not use (16 atoms): 13 s on 4 vCPUs (AMD EPYC).", "r²SCAN single point, 2 runs (16 atoms): 8 s (100 k-points, light settings) and 13 s (24 k-points, spin-polarised) on 4 vCPUs (AMD EPYC).", "r²SCAN single point, 2 runs (16 atoms): 8 s (216 k-points) and 9 s (100 k-points, spin-polarised, light settings) on 16 vCPUs (AMD EPYC).", "r²SCAN relaxation, 2 runs (16 atoms): 11 s (100 k-points, 5 steps) and 25 s (216 k-points, 4 steps) on 16 vCPUs.", "r²SCAN single point with band energies (16 atoms, 144 k-points, bands at 107 k-points): 11 s on 16 vCPUs (AMD EPYC).", "Together these used 19 vCPU-minutes."]}}